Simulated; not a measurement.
{"material": "HfO2 with Y on 6.25% of the cation sites and compensating vacancies on 1.56% of the O sites, as a (001) film at -3% biaxial strain", "series": ["Fluorite oxides with 2 Y on cation sites and 1 anion vacancy, in a cell of 32 formula units, as a (001) film at -3% strain: the host changes", "HfO2 with 2 X on cation sites and 1 anion vacancy, in a cell of 32 formula units, as a (001) film at -3% strain: the element X changes", "HfO2 with 2 Y on cation sites and 1 anion vacancy, in a cell of 32 formula units, as a (001) film: the strain changes"], "method": "Plane-wave PAW DFT in our DFT code, with static nuclei, in a neutral periodic cell of 32 formula units, Hf30Y2O63. Structures were searched with the learned potential PET-MAD, which also proposed the steps, and relaxed on r²SCAN+rVV10's forces at the k-point (¼, ¼, ¼). Values in r²SCAN, PBEsol and LDA are each relaxed again in that functional, on its own lattice, and HSE06's are single points on the r²SCAN+rVV10 structures. Energies, gaps and charges are taken on four k-points that include Γ, after a search for lower electronic states, which also tries spin in the main method, and in the others if the gap is narrow. A gap is between the last filled and the first empty level there, a defect's included. The smooth cutoff is centred at 570 eV, or 510 eV in HSE06. The film is a bulk cell with no surfaces, whose plane is held at this strain from the same composition's stress-free polar phase (positive is tensile). It can stretch and shear out of that plane. The polar phase's long axis is a, its polar and spacer layers alternate along b, and its polar axis is c. Space groups are those of the pure oxides. The starting state was tested for a plateau by relaxing its atoms further, towards 0.001 eV/Å, and then its cell if they moved, and any fall of over 0.5 meV per formula unit was kept. The reversed states and any minimum on a route weren't tested so. The cations are in one fixed quasi-random arrangement. Coordinations are Hoppe's effective ones, with their weighted bond lengths. The dopants' and vacancies' sites aren't searched again in the reversed state, so it can differ in energy. Uniform reversal is a climbing elastic band on which the rows of anions along c are held in step, as is the ions' net shift along a and b. The atoms are otherwise free. A barrier is its top over the starting state. That top wasn't tested for a second unstable direction, so a lower way may lie beside it. The polarisation is half the charge that a reversal moves along c, by Berry phases. Those phases, and the images' and the reversed state's energies, are at (¼, ¼, ¼). The steepest slope is the field along c at which the band's own path would run downhill throughout. Nothing is relaxed in a field, so it only estimates the intrinsic coercive field. Real films switch by nuclei and moving walls, at lower fields. The free path holds no atoms, and its barrier depends on the cell's size. It was searched with PET-MAD, on which its way between the saddles rests. The other methods have only the saddle that is highest in the main one.", "known_errors": ["The checks against measurements give mean differences, for r²SCAN+rVV10 unless another method is named. Our marks were set beforehand. A value's is in brackets, and changes between compositions or stresses have to be within 50% of their size, with 80% going the right way.", "The polarisation by the tetragonal route, against spontaneous ones inferred from Y-doped HfO2 films: 12% off on 3 values (mark 20%). This met our marks.", "That polarisation, against √3 times the remanent one of (111) HfO2 films with Ce, Y or Zr: 2.1 times as large on 5 values (mark 20%); the changes are 46% off; 2 of 2 go the right way. This missed our marks. A remanent value counts only the part of a film that is polar and switches.", "The steepest slope of a uniform reversal's energy against its polarisation, on the route where it's least, against the coercive fields along c of (111) HfO2 films with Ce, Y or Zr: 7.7 times as large on 5 values (mark 50%). This missed our marks. Films switch by nuclei and moving walls.", "Barriers have no measured values. Other dopants weren't checked, nor the effects of vacancies or strain.", "VASP's r²SCAN+rVV10 differs by 4% on 22 barriers (of 74 meV per formula unit on average).", "In undoped crystals, on 24 barriers (of 106 meV per formula unit on average), the differences from the RPA are 5% for r²SCAN+rVV10, 7% for r²SCAN, 5% for PBEsol, 9% for LDA and 12% for HSE06.", "The free path is searched twice, the second time harder, and the lower sound one is kept. ", "Our DFT code warns that the Berry phases' mesh is coarse, but 2×2×4 k-points changed 15 polarisations by 0.3% at most.", "Another quasi-random arrangement of the dopants changed 48 uniform barriers by 11% on average, and 37 meV per formula unit at most."], "doubts": ["Some of these results are doubtful; see the notes after them."], "starting_state": {"r²SCAN+rVV10": {"a_b_c_A": [5.087, 4.883, 5.179], "angles_deg": [89.6, 89.9, 90.0], "volume_per_cation_site_A3": 32.16, "by_element": {"Y": {"coordination": 6.3, "bond_A": 2.229, "bader_charge_e": 2.23}, "Hf": {"coordination": 6.7, "bond_A": 2.105, "bader_charge_e": 2.72}, "O": {"coordination": 3.4, "bond_A": 2.108, "bader_charge_e": -1.36}}, "mean_anion_shifts_from_fluorite_A": {"tetragonal_along_a": 0.327, "polar_along_c": 0.29, "antipolar_along_c": 0.292}, "mean_stress_in_the_plane_GPa": -15.4}, "gap_eV": {"r²SCAN+rVV10": 3.78, "HSE06": 4.89}}, "uniform_reversal": {"by the tetragonal structure": {"motion": "The threefold oxygens go back through their fluorite sites, and the same layers end polar.", "barrier_meV_per_formula_unit": {"r²SCAN+rVV10": 69.7, "r²SCAN": 70.9, "PBEsol": 62.3, "LDA": 56.8, "HSE06": 61.2}, "polarisation_uC_per_cm2": {"r²SCAN+rVV10": 57.2, "r²SCAN": 56.0, "PBEsol": 57.4, "LDA": 58.6}, "steepest_slope_as_a_field_there_and_back_MV_per_cm": {"r²SCAN+rVV10": [15.3, 12.8], "r²SCAN": [15.4, 12.8], "PBEsol": [14.3, 12.1], "LDA": [13.1, 10.9]}, "reversed_state's_energy_meV_per_formula_unit": {"r²SCAN+rVV10": 22.6, "r²SCAN": 22.0, "PBEsol": 20.0, "LDA": 20.7}, "r²SCAN+rVV10": {"band": "It began as a straight one by the undistorted tetragonal structure, since a band by way of the relaxed tetragonal minimum was higher.", "anions'_mean_travel_against_the_cations_A": 0.568, "effective_charge_of_an_anion_over_that_travel_e": -2.05, "images": {"charge_switched_uC_per_cm2": [0.0, 6.6, 13.5, 21.9, 32.9, 42.8, 56.5, 72.3, 85.3, 93.5, 100.9, 107.8, 114.4], "energy_meV_per_formula_unit": [0.0, 8.2, 28.2, 51.1, 61.5, 56.1, 48.4, 59.8, 69.5, 63.3, 47.7, 30.4, 22.6], "largest_force_left_eV_per_A": 0.04}}, "top": {"r²SCAN+rVV10": {"a_b_c_A": [5.087, 4.883, 5.161], "angles_deg": [90.8, 90.0, 90.0], "volume_per_cation_site_A3": 32.05, "by_element": {"Y": {"coordination": 6.9, "bond_A": 2.235, "bader_charge_e": 2.23}, "Hf": {"coordination": 6.7, "bond_A": 2.111, "bader_charge_e": 2.73}, "O": {"coordination": 3.4, "bond_A": 2.117, "bader_charge_e": -1.37}}, "mean_anion_shifts_from_fluorite_A": {"tetragonal_along_a": 0.246, "polar_along_c": -0.124, "antipolar_along_c": -0.095}, "mean_stress_in_the_plane_GPa": -16.0}, "gap_eV": {"r²SCAN+rVV10": 4.16, "HSE06": 5.29}}}, "with the layers changing roles": {"motion": "The spacer layers turn polar as the polar ones turn into spacers. Halfway is the Pbcn structure, or the tetragonal one where the antipolar shift vanishes.", "barrier_meV_per_formula_unit": {"r²SCAN+rVV10": 72.6, "r²SCAN": 72.9, "PBEsol": 65.3, "LDA": 60.2, "HSE06": 64.1}, "polarisation_uC_per_cm2": {"r²SCAN+rVV10": 58.0, "r²SCAN": 56.6, "PBEsol": 58.0, "LDA": 58.5}, "steepest_slope_as_a_field_there_and_back_MV_per_cm": {"r²SCAN+rVV10": [15.2, 11.8], "r²SCAN": [15.2, 11.7], "PBEsol": [13.8, 10.5], "LDA": [13.2, 10.2]}, "reversed_state's_energy_meV_per_formula_unit": {"r²SCAN+rVV10": 25.3, "r²SCAN": 25.1, "PBEsol": 25.1, "LDA": 26.4}, "antipolar_shift_near_halfway_A": {"r²SCAN+rVV10": 0.01, "r²SCAN": 0.01, "PBEsol": 0.0, "LDA": 0.01}, "r²SCAN+rVV10": {"anions'_mean_travel_against_the_cations_A": 0.576, "effective_charge_of_an_anion_over_that_travel_e": -2.05, "images": {"charge_switched_uC_per_cm2": [0.0, 10.0, 21.0, 32.7, 42.3, 50.4, 56.6, 63.6, 73.6, 84.7, 96.1, 105.8, 116.0], "energy_meV_per_formula_unit": [0.0, 17.2, 48.8, 61.7, 56.4, 49.6, 47.5, 51.1, 64.1, 72.5, 62.1, 40.5, 25.3], "largest_force_left_eV_per_A": 0.03}}, "top": {"r²SCAN+rVV10": {"a_b_c_A": [5.087, 4.883, 5.164], "angles_deg": [90.1, 90.6, 90.0], "volume_per_cation_site_A3": 32.07, "by_element": {"Y": {"coordination": 6.9, "bond_A": 2.244, "bader_charge_e": 2.23}, "Hf": {"coordination": 6.6, "bond_A": 2.108, "bader_charge_e": 2.73}, "O": {"coordination": 3.4, "bond_A": 2.114, "bader_charge_e": -1.37}}, "mean_anion_shifts_from_fluorite_A": {"tetragonal_along_a": 0.249, "polar_along_c": -0.12, "antipolar_along_c": 0.109}, "mean_stress_in_the_plane_GPa": -16.4}, "gap_eV": {"r²SCAN+rVV10": 4.18, "HSE06": 5.3}}}, "across the cation planes": {"motion": "The threefold oxygens go on through a plane of cations, by the Pbcm structure. That moves charge the opposite way to the other two routes.", "barrier_meV_per_formula_unit": {"r²SCAN+rVV10": 126.8, "r²SCAN": 135.8, "PBEsol": 124.8, "LDA": 124.0, "HSE06": 143.2}, "polarisation_uC_per_cm2": {"r²SCAN+rVV10": 66.4, "r²SCAN": 67.1, "PBEsol": 66.5, "LDA": 67.5}, "steepest_slope_as_a_field_there_and_back_MV_per_cm": {"r²SCAN+rVV10": [19.4, 18.5], "r²SCAN": [19.5, 19.1], "PBEsol": [19.8, 18.9], "LDA": [20.8, 19.9]}, "reversed_state's_energy_meV_per_formula_unit": {"r²SCAN+rVV10": 2.4, "r²SCAN": 2.5, "PBEsol": 2.2, "LDA": 2.1}, "r²SCAN+rVV10": {"anions'_mean_travel_against_the_cations_A": 0.694, "effective_charge_of_an_anion_over_that_travel_e": -1.95, "images": {"charge_switched_uC_per_cm2": [0.0, 7.1, 15.3, 24.4, 34.3, 49.2, 55.4, 62.2, 67.1, 74.5, 81.3, 87.8, 100.4, 109.6, 118.4, 126.4, 132.8], "energy_meV_per_formula_unit": [0.0, 10.2, 39.8, 74.2, 105.6, 126.4, 122.3, 109.4, 92.1, 92.7, 107.2, 111.8, 95.1, 65.6, 32.9, 9.7, 2.4], "largest_force_left_eV_per_A": 0.07}}, "top": {"r²SCAN+rVV10": {"a_b_c_A": [5.087, 4.883, 5.167], "angles_deg": [89.8, 89.9, 90.0], "volume_per_cation_site_A3": 32.09, "by_element": {"Y": {"coordination": 5.9, "bond_A": 2.235, "bader_charge_e": 2.22}, "Hf": {"coordination": 6.3, "bond_A": 2.1, "bader_charge_e": 2.71}, "O": {"coordination": 3.2, "bond_A": 2.097, "bader_charge_e": -1.36}}, "mean_anion_shifts_from_fluorite_A": {"tetragonal_along_a": 0.374, "polar_along_c": 0.551, "antipolar_along_c": 0.563}, "mean_stress_in_the_plane_GPa": -10.1}, "gap_eV": {"r²SCAN+rVV10": 3.59, "HSE06": 4.69}}}}, "easiest_uniform_route": {"r²SCAN+rVV10": "by the tetragonal structure", "r²SCAN": "by the tetragonal structure or with the layers changing roles (within 2 meV)", "PBEsol": "by the tetragonal structure", "LDA": "by the tetragonal structure", "HSE06": "by the tetragonal structure"}, "lowest_free_path_found": {"search": "PET-MAD relaxed 14 paths, towards 3 reversed states. The one that was kept, by its r²SCAN+rVV10 top, began as the route across the cation planes, taken by single rows of oxygen. It has 7 high summits in PET-MAD, of which r²SCAN+rVV10 refined 2.", "barrier_meV_per_formula_unit": {"r²SCAN+rVV10": 26.3, "r²SCAN": 25.8, "PBEsol": 24.7, "LDA": 28.0, "HSE06": 27.8}, "PET-MAD": {"deepest_well_on_the_way_under_both_polar_states_meV_per_formula_unit": 38}, "r²SCAN+rVV10": {"barrier_eV_per_cell": 0.84, "barrier_over_the_lowest_uniform_one": 0.38, "rows_of_oxygen_at_the_top": {"under a fifth of the way": 0, "on their way": 3, "over four fifths of the way": 5}}, "top": {"r²SCAN+rVV10": {"a_b_c_A": [5.087, 4.883, 5.207], "angles_deg": [92.4, 90.2, 90.0], "volume_per_cation_site_A3": 32.31, "by_element": {"Y": {"coordination": 6.3, "bond_A": 2.229, "bader_charge_e": 2.23}, "Hf": {"coordination": 6.5, "bond_A": 2.101, "bader_charge_e": 2.71}, "O": {"coordination": 3.3, "bond_A": 2.103, "bader_charge_e": -1.36}}, "mean_anion_shifts_from_fluorite_A": {"tetragonal_along_a": 0.308, "polar_along_c": 0.869, "antipolar_along_c": 0.861}, "mean_stress_in_the_plane_GPa": -14.1}, "gap_eV": {"r²SCAN+rVV10": 3.91, "HSE06": 5.04}}}, "changes": {"from": "HfO2 with Y on 6.25% of the cation sites and compensating vacancies on 1.56% of the O sites, as a (001) film at 0% biaxial strain", "the barrier to uniform reversal by the tetragonal structure, in meV per formula unit": {"r²SCAN+rVV10": -0.9, "r²SCAN": -0.1, "PBEsol": -3.5, "LDA": -6.3, "HSE06": -5.0, "methods_agree_on_the_sign": "too close to tell"}, "the barrier to uniform reversal with the layers changing roles, in meV per formula unit": {"r²SCAN+rVV10": 6.4, "HSE06": 3.5, "methods_agree_on_the_sign": "yes among these, but there is no value in r²SCAN, PBEsol and LDA", "note": "The other case's record lists a doubt on this."}, "the barrier to uniform reversal across the cation planes, in meV per formula unit": {"r²SCAN+rVV10": -39.7, "r²SCAN": -42.3, "PBEsol": -42.1, "LDA": -40.8, "HSE06": -50.8, "methods_agree_on_the_sign": "yes"}, "the barrier on the lowest free path found, in meV per formula unit": {"r²SCAN+rVV10": -8.1, "r²SCAN": -7.8, "PBEsol": -6.6, "LDA": -6.1, "HSE06": -7.2, "methods_agree_on_the_sign": "yes", "note": "The other case's record lists a doubt on this."}, "the polarisation that reverses by the tetragonal structure, in μC/cm²": {"r²SCAN+rVV10": 8.2, "r²SCAN": 8.6, "PBEsol": 7.9, "LDA": 6.9, "methods_agree_on_the_sign": "yes"}, "the polarisation that reverses across the cation planes, in μC/cm²": {"r²SCAN+rVV10": -1.1, "r²SCAN": -1.5, "PBEsol": -0.7, "LDA": 0.5, "methods_agree_on_the_sign": "no"}}, "r²SCAN+rVV10_structure_at_the_top_by_the_tetragonal_structure": {"cell_A": [[10.175, 0.0, 0.0], [0.0, 9.767, 0.0], [-0.002, -0.137, 10.321]], "fractional_positions": {"Y": "0.9915 0.0032 0.0246; 0.2505 0.5070 0.2792", "Hf": "0.9893 0.0071 0.5302; 0.0140 0.2448 0.2795; 0.0013 0.2514 0.7786; 0.9964 0.5060 0.0292; 0.9938 0.5020 0.5249; 0.0120 0.7525 0.2739; 0.0065 0.7452 0.7781; 0.2573 0.0029 0.2747; 0.2537 0.0008 0.7746; 0.2367 0.2385 0.0134; 0.2369 0.2427 0.5318; 0.2528 0.5038 0.7771; 0.2448 0.7505 0.0249; 0.2383 0.7429 0.5290; 0.4949 0.0035 0.0233; 0.4882 0.0066 0.5281; 0.5146 0.2398 0.2828; 0.5020 0.2514 0.7780; 0.5097 0.5108 0.0128; 0.4898 0.5060 0.5235; 0.5111 0.7433 0.2758; 0.5038 0.7506 0.7725; 0.7643 0.0077 0.2812; 0.7532 0.0068 0.7763; 0.7382 0.2484 0.0307; 0.7393 0.2457 0.5311; 0.7624 0.5072 0.2786; 0.7595 0.5089 0.7767; 0.7436 0.7536 0.0272; 0.7405 0.7447 0.5260", "O": "0.1445 0.1244 0.1529; 0.1105 0.1111 0.4000; 0.1365 0.1129 0.6501; 0.1134 0.1255 0.8947; 0.1140 0.3704 0.1352; 0.1525 0.3602 0.3978; 0.0894 0.3628 0.6373; 0.1506 0.3687 0.8838; 0.1399 0.6250 0.1415; 0.1055 0.6221 0.4050; 0.1404 0.6135 0.6526; 0.1097 0.6187 0.8990; 0.1061 0.8677 0.1403; 0.1722 0.8581 0.3789; 0.0853 0.8585 0.6275; 0.1527 0.8639 0.8807; 0.3890 0.1600 0.1428; 0.3603 0.1396 0.4027; 0.3870 0.1348 0.6538; 0.3579 0.1249 0.8968; 0.4169 0.3931 0.3670; 0.3417 0.3876 0.6324; 0.3938 0.3757 0.9061; 0.3948 0.6180 0.1410; 0.3672 0.6474 0.4044; 0.3888 0.6338 0.6490; 0.3628 0.6294 0.8942; 0.3465 0.8959 0.1260; 0.4228 0.9019 0.3674; 0.3394 0.8893 0.6275; 0.4008 0.8831 0.8811; 0.6401 0.1099 0.1488; 0.6145 0.1084 0.4033; 0.6349 0.1175 0.6508; 0.6039 0.1285 0.8992; 0.5753 0.3596 0.1290; 0.6685 0.3541 0.3758; 0.5872 0.3615 0.6301; 0.6497 0.3775 0.8862; 0.6490 0.6137 0.1450; 0.6112 0.6089 0.3975; 0.6396 0.6147 0.6480; 0.6133 0.6296 0.8939; 0.5859 0.8540 0.1241; 0.6690 0.8511 0.3705; 0.5869 0.8609 0.6275; 0.6484 0.8771 0.8879; 0.8844 0.1464 0.1549; 0.8636 0.1426 0.4027; 0.8874 0.1401 0.6492; 0.8512 0.1424 0.8947; 0.8414 0.3953 0.1257; 0.9139 0.3968 0.3733; 0.8399 0.3922 0.6305; 0.9045 0.3931 0.8819; 0.8957 0.6377 0.1484; 0.8602 0.6406 0.3981; 0.8901 0.6390 0.6466; 0.8607 0.6367 0.8994; 0.8410 0.8866 0.1374; 0.9192 0.8990 0.3753; 0.8313 0.8997 0.6182; 0.8962 0.8868 0.8667"}}, "notes_on_the_results": {"doubts": ["In PET-MAD the free path passes through a structure 38 meV per formula unit below both polar states. The barrier that is given counts from the start, and the climb out of that structure is larger."]}, "run_times": ["tighter r²SCAN+rVV10 relaxations of the phases in our DFT code, 7 runs (95 atoms): 59 to 303 s each on 8 vCPUs (AMD EPYC 9755, Intel Xeon, Intel Xeon 6975P-C).", "one route's r²SCAN+rVV10 relaxations and elastic bands in our DFT code, with starts and steps from PET-MAD, 4 runs (95 atoms): 611 to 2,654 s each on 8 vCPUs (AMD EPYC 9755).", "a search for paths with PET-MAD, and its r²SCAN+rVV10 saddles in our DFT code, 2 runs (95 atoms): 1,230 to 1,972 s each on 16 vCPUs (AMD EPYC 9755, Intel Xeon 6975P-C).", "r²SCAN+rVV10 single points in our DFT code, with a search for lower electronic states and Bader charges (95 atoms): 3,142 s on 8 vCPUs (AMD EPYC 9755).", "the phases, bands and saddle relaxed again in r²SCAN, in our DFT code, with steps from PET-MAD (95 atoms): 2,890 s on 8 vCPUs (AMD EPYC 9755).", "tighter r²SCAN relaxations of the phases in our DFT code (95 atoms): 371 s on 8 vCPUs (AMD EPYC 9755).", "r²SCAN single points in our DFT code, with a search for lower electronic states (95 atoms): 1,007 s on 8 vCPUs (AMD EPYC 9755).", "the phases, bands and saddle relaxed again in PBEsol, in our DFT code, with steps from PET-MAD (95 atoms): 1,834 s on 8 vCPUs (AMD EPYC 9755).", "tighter PBEsol relaxations of the phases in our DFT code (95 atoms): 267 s on 8 vCPUs (AMD EPYC 9755).", "PBEsol single points in our DFT code, with a search for lower electronic states (95 atoms): 271 s on 8 vCPUs (AMD EPYC 9755).", "the phases, bands and saddle relaxed again in LDA, in our DFT code, with steps from PET-MAD (95 atoms): 2,695 s on 8 vCPUs (AMD EPYC 9755).", "tighter LDA relaxations of the phases in our DFT code (95 atoms): 216 s on 8 vCPUs (AMD EPYC 9755).", "LDA single points in our DFT code, with a search for lower electronic states (95 atoms): 292 s on 8 vCPUs (AMD EPYC 9755).", "HSE06 single points in our DFT code, with a search for lower electronic states (95 atoms): 86 s on one H100.", "r²SCAN+rVV10 single points in our DFT code, with a search for lower electronic states and Berry phases (95 atoms): 2,973 s on 8 vCPUs (AMD EPYC 9755).", "r²SCAN single points in our DFT code, with a search for lower electronic states and Berry phases (95 atoms): 3,462 s on 8 vCPUs (AMD EPYC 9755).", "PBEsol single points in our DFT code, with a search for lower electronic states and Berry phases (95 atoms): 851 s on 8 vCPUs (AMD EPYC 9755).", "LDA single points in our DFT code, with a search for lower electronic states and Berry phases (95 atoms): 930 s on 8 vCPUs (AMD EPYC 9755)."]}